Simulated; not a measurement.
{"formula": "RbCuScBr6", "space_group": "P1", "property": "relaxed structure and formation energy", "method": {"name": "r²SCAN+rVV10", "program": "dft"}, "notes": ["The hull is built from a list of measured and predicted phases of these elements, in the same method. Most of those were relaxed by a learned potential and then loosely by DFT, which in a few left the potential's cell as it was.", "In our tests the cohesive energies of 22 transition metals missed by 0.4 eV per atom on average, and a compound carries its elements' errors in proportion.", "A label such as Br1 counts that element's sites, in the structure's order.", "The formation energy is relative to bcc Rb, fcc Cu, hcp Sc (ferromagnetic in r²SCAN+rVV10, unlike the real metal; the moments lower that metal by about 40 meV per Sc atom) and solid Br₂.", "Our list of phases has no other structure of this formula, so none was compared.", "Its gap is called direct or indirect in the zone of the magnetic cell, which is twice as large as the crystal's primitive cell and folds its bands.", "Without a U, the gap in r²SCAN+rVV10 of a compound with moments on an open d shell can be several times too narrow.", "r²SCAN+rVV10 can choose the wrong magnetic order, or give one to a crystal that really has none."], "caution": "Some of these results are doubtful; see the notes after them.", "values": {"formation_energy_eV_per_atom": -1.424, "energy_above_hull_meV_per_atom": 52, "cohesive_energy_eV_per_atom": 3.43, "band_gap_eV": 0.86, "gap_is_direct": false, "least_direct_gap_eV": 0.93, "density_g_per_cm3": 3.95, "volume_Å3_per_atom": 31.44, "magnetic_order": "antiferromagnetic", "kind_of_order_is_decided_in_this_method": true, "net_moment_μB_per_formula_unit": 0.0, "dimensions_of_bonding": 3, "is_polar": true, "nearest_neighbours_Å": {"Cu–Br": 2.43, "Sc–Br": 2.52, "Rb–Br": 3.36}, "neighbours": {"Rb": "8 Br at 3.36 to 3.94 Å [1 more Br at 4.51 Å]", "Cu": "5 Br at 2.43 to 2.58 Å [CuBr₅ trigonal bipyramid]", "Sc": "6 Br at 2.52 to 2.74 Å [ScBr₆ octahedron, angles 80 to 105°]", "Br1": "1 Cu at 2.58 Å, 1 Sc at 2.65 Å (Cu–Br–Sc 93°) and 2 Rb at 3.52 and 3.94 Å", "Br2, Br4, Br5 and Br6": "1 Cu at 2.43 to 2.49 Å, 1 Sc at 2.65 to 2.74 Å (Cu–Br–Sc 94 to 126°) and 1 Rb at 3.36 to 3.41 Å", "Br3": "1 Sc at 2.52 Å and 2 Rb at 3.62 and 3.69 Å"}, "shortest_distances_of_other_pairs_Å": {"Cu–Sc": 3.78}, "lowest_mixture_of_other_formulas": [{"formula": "Rb3Sc2Br9", "space_group": "P6_3/mmc", "share_of_atoms": 0.518, "formation_energy_eV_per_atom": -2.017, "structure_is_from": "the Materials Project"}, {"formula": "CuBr2", "space_group": "C2/m", "share_of_atoms": 0.333, "formation_energy_eV_per_atom": -0.422, "structure_is_from": "the Materials Project"}, {"formula": "ScBr3", "space_group": "R-3", "share_of_atoms": 0.148, "formation_energy_eV_per_atom": -1.954, "structure_is_by_analogy": true}], "energy_above_that_mixture_meV_per_atom": 52}, "structure": {"cell": {"a": 6.59, "b": 6.629, "c": 7.002, "alpha": 94.28, "beta": 98.48, "gamma": 109.31}, "sites": [["Rb", "1a", 0, 0, 0], ["Cu", "1a", 0.8076, 0.3202, 0.4382], ["Sc", "1a", 0.4209, 0.6214, 0.5083], ["Br", "1a", 0.067, 0.5776, 0.2493], ["Br", "1a", 0.1336, 0.2873, 0.6292], ["Br", "1a", 0.4254, 0.8966, 0.7797], ["Br", "1a", 0.4961, 0.3566, 0.2294], ["Br", "1a", 0.6688, 0.9249, 0.3308], ["Br", "1a", 0.7307, 0.5178, 0.7195]], "relaxed_in": "r²SCAN+rVV10", "before_relaxation": {"source": "a calculated one from the Alexandria database", "space_group": "P1", "cell": {"a": 6.738, "b": 6.836, "c": 7.625, "alpha": 92.82, "beta": 94.49, "gamma": 113.54}, "sites": [["Rb", "1a", 0, 0, 0], ["Cu", "1a", 0.7311, 0.3303, 0.4776], ["Sc", "1a", 0.368, 0.6572, 0.5061], ["Br", "1a", 0.0476, 0.6123, 0.2714], ["Br", "1a", 0.056, 0.3386, 0.6565], ["Br", "1a", 0.4025, 0.9375, 0.7533], ["Br", "1a", 0.4453, 0.3727, 0.283], ["Br", "1a", 0.6526, 0.9701, 0.3318], ["Br", "1a", 0.6678, 0.5657, 0.7023]]}}, "notes_on_the_results": {"notes": ["DFT reaches this structure both by itself and after a learned potential has taken the relaxation's first steps. No distortion of lower symmetry was looked for, except any that an order of spins or orbitals brings, so the crystal may be unstable against one.", "The crystal's relaxation moved far from the starting structure.", "Through its 5 Br, Cu shares edges with 2 Sc, and a corner with 1 Sc. Through its 6 Br, Sc shares edges with 2 Cu, and a corner with 1 Cu. That count leaves out Rb."], "on_the_method": {"known_error": "On compounds with a large volume per atom in our tests, it missed measured formation enthalpies by 0.06 eV per atom and volumes by 1.7% on average. Its competing phases and elements may have used any of our builds. Put on one zero, their energies agreed within 0.13 meV per atom in nine of ten, but about one magnetic run in fifty ended in another state."}}, "run_times": {"relaxation_and_ground_state": ["The learned potential PET-MAD, first guess at the structure, which DFT may not use (9 atoms): 11 s on 4 vCPUs (Intel Xeon).", "r²SCAN+rVV10 single point, 24 runs (spin-polarised): from 4 s (9 atoms, 36 k-points) to 35 s (18 atoms, 60 k-points, light settings) on 16 vCPUs, summing to 8.0 min.", "r²SCAN+rVV10 single point (9 atoms, 80 k-points, light settings): 20 s on 4 vCPUs (Intel Xeon).", "r²SCAN+rVV10 relaxation, 4 runs (9 atoms, spin-polarised): from 11 s (36 k-points, 2 steps) to 80 s (64 k-points, 15 steps) on 16 vCPUs (Intel Xeon), summing to 2.5 min.", "r²SCAN+rVV10 single point with band energies, 2 runs (18 atoms, 84 k-points, spin-polarised): 62 s (bands at 69 k-points) and 71 s (bands at 145 k-points) on 16 vCPUs (Intel Xeon).", "Together these used 3.4 vCPU-hours."]}}